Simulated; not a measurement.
{"formula": "Ti2Si2O7", "space_group": "C2/m", "property": "a calculation that gave no result", "of": {"calculation": "magnetocrystalline anisotropy", "settings": {"functional": "r2SCAN", "self-consistent": false}}, "method": {"name": "magnetocrystalline anisotropy, for the crystal as relaxed in r²SCAN+U (U = 1.4 eV on Ti)", "program": "dft"}, "notes": ["The remaining notes are on the crystal's structure and ground state.", "r²SCAN+U can choose the wrong magnetic order, or give one to a crystal that really has none.", "A U can give moments to a compound with one d electron that really has none, as it does the metal SrVO₃, and VO₂, whose ions really pair."], "structure": {"cell": {"a": 6.401, "b": 8.435, "c": 4.606, "beta": 101.97}, "sites": [["Ti", "4g", 0, 0.3106, 0], ["Si", "4i", 0.2282, 0, 0.4067], ["O", "2c", 0, 0, 0.5], ["O", "4i", 0.3957, 0, 0.7249], ["O", "8j", 0.2397, 0.1589, 0.2075]], "relaxed_in": "r²SCAN+U (U = 1.4 eV on Ti)", "starting_structure": "a calculated one from the Open Quantum Materials Database"}, "ground_state": {"method": "r²SCAN+U", "program": "dft", "energy_above_hull_meV_per_atom": 3, "magnetic_order": "antiferromagnetic"}, "notes_on_the_results": {"notes": ["The anisotropy is not settled, since second variation couldn't be solved, and self-consistent runs alone aren't made for an order of so low a symmetry. The finest k-mesh has 80 points, with a smearing of 0.05 eV."]}, "run_times": {"this_calculation": ["r²SCAN single point with force-theorem magnetic anisotropy, stopped by an error (11 atoms, 80 k-points, spin-polarised): 15 s on 16 vCPUs (AMD EPYC).", "r²SCAN single point (11 atoms, 80 k-points, spin-polarised): 27 s on 4 vCPUs (AMD EPYC).", "pymatgen, Ewald sums of magnetic dipoles: 1 s on 4 vCPUs (AMD EPYC).", "Together these used 5.9 vCPU-minutes."]}}